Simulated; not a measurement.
{"formula": "HfNbCAs", "space_group": "P-6m2", "property": "optical response and colour of a metal", "method": {"name": "r²SCAN", "program": "dft", "known_error": "In our tests on 21 metals, its reflectance near 633 nm missed the measured one by 4 percentage points in the median, but by 19 to 28 in copper, TiN and AuAl₂, and in an earlier test by 38 in VN."}, "notes": ["The spectrum is that of independent particles, without local fields or spin–orbit coupling. The free electrons' damping isn't calculated, but taken as 0.1 eV. The transitions between bands are smeared by 0.1 eV, and their lifetimes, which would smooth peaks and dips, are left out.", "A reflectance is a flat surface's at normal incidence, and the colour is that of its mirror reflection in daylight. They and ε are means over polarisations. The film is free-standing and has that mean ε, and the sunlight is AM1.5G. The sphere is far smaller than the wavelength, and a value for a range is a mean over photon energy. The dip is the lowest clear local minimum from 390 to 750 nm, and its place is only rough.", "The lowest plasmon is taken as the first energy at which ε₁ rises through zero with an ε₂ under 2, or under 5 if that zero is sharp. The strongest peak of energy loss can lie far higher. Over 8 eV ε₁ often grazes zero, so the plasmon can be many eV wide, and another zero could have counted. Its energy hasn't been tested against measurement."], "values": {"unscreened_plasma_energy_of_free_electrons_eV": 2.24, "least_unscreened_plasma_energy_over_polarisations_eV": 2.04, "polarisation_of_plasmon_and_onset": "across c", "lowest_plasmon_eV": 20.94, "interband_onset_eV": null, "reflectance_percent": {"450 nm": 42, "550 nm": 47, "633 nm": 55, "650 nm": 56}, "permittivity_at_633_nm": {"ε1": -0.85, "ε2": 20}, "dip_in_reflectance": {"wavelength_nm": 440, "reflectance_percent": 41}, "interband_ε2": {"0.5 eV": 52, "0.75 eV": 40, "1 eV": 42, "1.25 eV": 36, "1.5 eV": 31, "2 eV": 19, "3 eV": 15, "5 eV": 10}, "plasmonic_quality_−ε1/ε2_at_633_nm": 0.04, "colour_CIELAB": {"L*": 75, "a*": 4, "b*": 7, "C*": 8}, "sunlight_absorbed_by_an_opaque_piece_percent": 46, "daylight_through_a_10_nm_film_percent": 28, "width_of_hyperbolic_range_eV": 0.0, "absorption_of_a_small_sphere_in_water_um2_per_um3": {"400 to 700 nm": 14, "700 to 1350 nm": 4.1}, "mean_interband_ε2_from_800_to_2500_nm": 39}, "structure": {"cell": {"a": 3.378, "c": 12.129}, "sites": [["Hf", "2g", 0, 0, 0.3453], ["Nb", "2h", "1/3", "2/3", 0.1489], ["C", "2i", "2/3", "1/3", 0.2465], ["As", "1a", 0, 0, 0], ["As", "1d", "1/3", "2/3", 0.5]], "relaxed_in": "r²SCAN", "starting_structure": "a calculated one from the Open Quantum Materials Database"}, "ground_state": {"method": "r²SCAN", "program": "dft", "energy_above_hull_meV_per_atom": 12, "magnetic_order": "none"}, "notes_on_the_results": {"notes": ["The free electrons' plasma energy is 2.24 eV (2.3 across c and 2.0 along c). The plasmon is given for light polarised across c, where the crystal conducts best. That polarisation's ε₁ first rises through zero at 0.30 eV, but with an ε₂ of 68 that is too damped to count as a plasmon. The lowest zero that is sharp, or has little loss, is the plasmon at 20.94 eV.", "Up to 8 eV, the mean ε₂ of the transitions between bands has local peaks of 17 at 3.8 eV and 9.1 at 7.6 eV. For light polarised across c, the ε₂ of the transitions between bands is already over 1 at 0.3 eV, the lowest energy that is looked at, so no onset is given. A clear window, in which it stays under 1 just above the plasmon, is looked for only where the plasmon lies under 5 eV.", "At 633 nm, by axis, ε is −2.3 + 20i across c and 2.1 + 20i along c. Depending on the polarisation, it reflects 56% across c and 52% along c, a contrast of 4 points.", "The absorption of a small sphere of it in water has no strong, clear peak between 0.5 and 5 eV, but rises to 44 μm² per μm³ by 5 eV. The sphere's plasmon needs ε₁ near −3.5 and a small ε₂.", "From 4.38 eV to 5.06 eV, ε₁ is negative for one polarisation and positive for another, and that is the widest of several such stretches. But to count as hyperbolic it has to be larger in size than ε₂ in both, and no such range is 0.05 eV wide. Within that stretch it comes nearest at 4.66 eV, where ε is 0.74 + 11i across c and −0.77 + 11i along c.", "The remaining notes are on the crystal's structure and ground state.", "The crystal lies 12 meV per atom above another structure of this formula, one from OQMD in space group P-3m1."]}, "run_times": {"this_property": ["r²SCAN single point with independent-particle optics (8 atoms, 676 k-points, 116 bands, k·p interpolation between the k-points): 1.9 min on 4 vCPUs (Intel Xeon)."]}}